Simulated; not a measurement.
{"formula": "Ti5FeZn4", "space_group": "P4/mmm", "property": "magnetic ground state among collinear orders", "method": {"name": "r²SCAN", "program": "dft", "known_error": "On metals of V to Ni other than oxides and halides in our tests, it told rightly whether a magnet has a net moment or is an antiferromagnet in 82 of 96, made strong magnets' net moments 14% too large on average, and gave moments to 13 of 22 that have no magnetic order. Its competing phases and elements may have used any of our builds. Put on one zero, their energies agreed within 0.13 meV per atom in nine of ten, but about one magnetic run in fifty ended in another state."}, "notes": ["The moments are spins alone, and a site's is that within a sphere whose radius is about 0.4 of its atom's shortest bond.", "A label such as Ti1 counts that element's sites, in the structure's order.", "The polarisation is averaged over about 0.1 eV.", "Moments that are too large can reverse the polarisation's sign, as they do in iron.", "r²SCAN puts the magnetic metals Cr, Fe and Co too low in energy beside many of their compounds, so one that has been made can seem unstable, most of all where that element is among its competing phases.", "In our tests r²SCAN made most magnetic metals' net moments too large, a few by over half. A weak moment can be several times too large, and even a large one may not be real."], "caution": "Some of these results are doubtful; see the notes after them.", "structure": {"cell": {"a": 3.019, "c": 16.484}, "sites": [["Ti", "1a", 0, 0, 0], ["Ti", "2g", 0, 0, 0.2084], ["Ti", "2g", 0, 0, 0.4133], ["Fe", "1d", 0.5, 0.5, 0.5], ["Zn", "2h", 0.5, 0.5, 0.1045], ["Zn", "2h", 0.5, 0.5, 0.3113]], "relaxed_in": "r²SCAN", "starting_structure": "a calculated one from the Alexandria database"}, "values": {"magnetic_order": "ferrimagnetic", "kind_of_order_is_decided_in_this_method": true, "net_moment_μB_per_formula_unit": 0.36, "magnetisation_T": 0.028, "site_moments_μB": {"Ti1": -0.78, "Ti2": 0.63, "Ti3": -0.64, "Fe": 1.63}, "spin_polarisation_at_fermi_level_percent": 18, "list_of_orders": [{"order": "the ground state's order (spins opposed in all of the Fe–Ti3 pairs at 2.57 Å, none of the Ti1–Ti1 pairs at 3.02 Å, all of the Ti2–Ti3 pairs at 3.38 Å, all of the Ti1–Ti2 pairs at 3.44 Å and none of the Ti1–Ti3 pairs at 6.81 Å)", "energy_meV_per_magnetic_atom": 0}, {"order": "spins opposed in all of the Fe–Ti3 pairs at 2.57 Å, none of the Ti1–Ti1 pairs at 3.02 Å, none of the Ti2–Ti3 pairs at 3.38 Å, all of the Ti1–Ti2 pairs at 3.44 Å and all of the Ti1–Ti3 pairs at 6.81 Å", "energy_meV_per_magnetic_atom": 33}, {"order": "spins opposed in all of the Fe–Ti3 pairs at 2.57 Å, none of the Ti1–Ti1 pairs at 3.02 Å, half of the Ti2–Ti3 pairs at 3.38 Å, half of the Ti1–Ti2 pairs at 3.44 Å and all of the Ti1–Ti3 pairs at 6.81 Å", "energy_meV_per_magnetic_atom": 49}]}, "ground_state": {"method": "r²SCAN", "program": "dft", "energy_above_hull_meV_per_atom": 21}, "notes_on_the_results": {"notes": ["By their coarse meshes of k-points, the list's energies can be several meV off.", "This is the lowest state found from 42 collinear starts. The list's distances and energies, per Fe, are from rougher runs with fewer k-points, on the structure relaxed from parallel spins. Some spins of a parallel start turned over by themselves, so there is no relaxed parallel state to compare with. The list leaves out further states, from +53 up."]}}